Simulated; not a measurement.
{"material": "amorphous In₁₈Ag₁₄Te₆₈", "family": "infrared chalcogenide glasses", "design": {"base": "Te", "second": "In", "second_percent": 18, "third": "Ag", "third_percent": 14, "fourth": null, "fourth_percent": 0}, "nominal_atomic_percent": {"Ag": 14.0, "In": 18.0, "Te": 68.0}, "method": "One cell of this glass, which learned potentials quenched from the melt and DFT then relaxed. One cell's values scatter about the glass's. The melts were cooled under a load, which was chosen to bring six trial glasses near their measured densities. So fast a quench leaves more disorder than a real glass has, and the composition may really crystallise or unmix. VASP then calculated the cells in r²SCAN+rVV10 at one k-point, without spin. A cell counts as relaxed if no force is over 0.15 eV/Å. A learned potential proposes how the ions follow a strain or a field, and directions in which it slides are pinned. That can leave one cell's modulus a fifth too high. The moduli are Voigt's averages, an upper bound. Neighbours are counted within 0.4 Å of the sum of their covalent radii but not across four-membered rings, and their means are over the atoms. The mean bond length averages each kind of bond's median. The formation energy is from the elements' crystals and molecules, whose runs had their own cutoff and k-meshes, with no correction. The electrons' responses are plain r²SCAN's. The spectrum is of independent electrons on a finer mesh, with the empty bands raised by HSE06's shift. Tauc's line is fitted where α is 100,000 to 400,000 per cm. The index is at 1550 nm, from that spectrum alone. The index leaves out the defects' absorption, below the Tauc gap or under 0.25 eV in r²SCAN. A nearly gapless cell's index can be a fifth from the others'.", "check_against_measurements": {"summary": "Against measurements on chalcogenide films and glasses, this method's mean error, and its root-mean-square error in a change, were: density 3% low and 4% (32 cases, and 1 with no value); Young's modulus 14% low and 20% (32 cases); index 7% high and 11% (18 cases); dielectric constant κ 4% high and 24% (8 cases, and 2 with no value); Tauc gap 22% low and 29% (27 cases). Over amorphous materials of all sorts, they were 1% high and 2% for 50 bond lengths, and 1% high and 13% for 53 coordination numbers. Between like materials the Tauc gap did no better than predicting no change. There were too few cases to judge dielectric constant κ. No formation energy or thermal conductivity was compared.", "properties": {"density": {"bar": "met", "least_change_taken_as_resolved": "10%"}, "Young's modulus": {"bar": "missed, with an error in a change of 20%, against a bar of 13% and 44% for predicting no change", "least_change_taken_as_resolved": "22%"}, "refractive index": {"bar": "missed, with an error in a change of 11%, against a bar of 3.5% and 22% for predicting no change", "least_change_taken_as_resolved": "13%"}, "mean bond length": {"bar": "missed, with an error in a change of 2.7% among films, against a bar of 2% and 22% for predicting no change", "least_change_taken_as_resolved": "4%"}, "mean coordination number": {"bar": "missed, with an error in a change of 13% (15% among films), against a bar of 10% and 69% for predicting no change", "least_change_taken_as_resolved": "17%"}}, "failed": {"Tauc gap, between like materials": "an error in a change of 29%, against a bar of 9% and 24% for predicting no change"}}, "atoms_in_the_cell": {"Ag": 14, "In": 18, "Te": 68}, "density_g_per_cm3": 6.342, "youngs_modulus_gpa": 32.045, "mean_coordination": 3.64, "mean_bond_length_angstrom": 2.874, "formation_energy_ev_per_atom": -0.117, "bulk_modulus_gpa": 26.95, "shear_modulus_gpa": 12.308, "failures": [], "structure_from_the_learned_potential": {"cubic_cell_side_angstrom": 14.615, "positions_angstrom": {"Ag": [[12.559, 0.26, 4.428], [10.001, 5.801, 6.603], [1.453, 12.977, 2.397], [13.72, 6.604, 3.306], [8.079, 7.687, 13.257], [1.207, 5.391, 1.352], [12.899, 14.525, 1.467], [11.351, 12.188, 1.058], [11.883, 4.385, 2.249], [2.339, 5.246, 13.307], [8.795, 10.992, 6.981], [1.013, 1.341, 10.96], [4.67, 9.578, 4.715], [0.617, 13.55, 5.139]], "In": [[1.94, 6.493, 8.876], [6.601, 12.805, 11.44], [9.81, 1.222, 14.078], [3.855, 3.033, 7.141], [5.538, 5.769, 1.485], [11.532, 5.991, 12.261], [13.254, 4.067, 8.783], [8.008, 4.149, 10.665], [0.623, 11.14, 8.398], [12.457, 13.813, 9.057], [5.602, 12.269, 7.699], [2.687, 8.512, 1.783], [5.951, 6.024, 8.076], [7.919, 14.234, 0.732], [5.028, 12.074, 0.371], [13.225, 11.146, 11.897], [0.154, 8.347, 13.721], [8.545, 8.296, 2.669]], "Te": [[0.211, 13.053, 10.448], [12.841, 10.817, 6.99], [3.803, 13.272, 10.892], [2.346, 11.733, 6.284], [10.771, 11.934, 10.765], [4.911, 1.051, 9.8], [2.134, 0.876, 3.694], [11.629, 1.826, 9.998], [4.969, 3.862, 14.127], [10.975, 13.831, 6.606], [8.097, 8.177, 10.487], [11.729, 3.59, 6.331], [7.905, 13.074, 8.987], [13.952, 10.916, 14.572], [11.864, 14.007, 13.411], [13.354, 2.075, 12.408], [1.933, 9.005, 5.497], [14.438, 2.426, 3.754], [10.137, 5.795, 9.74], [9.883, 5.844, 3.486], [5.238, 0.115, 1.373], [10.702, 8.616, 13.174], [6.743, 3.293, 8.124], [14.488, 5.04, 5.417], [2.914, 7.936, 13.641], [2.016, 9.183, 9.97], [0.296, 9.143, 3.242], [10.776, 1.713, 2.754], [11.617, 7.708, 5.118], [6.298, 1.033, 12.381], [14.108, 0.667, 7.024], [1.231, 13.423, 14.207], [3.08, 4.672, 10.673], [3.245, 6.04, 3.045], [3.558, 5.969, 6.659], [4.724, 9.69, 8.621], [10.821, 9.916, 8.738], [2.886, 11.377, 13.211], [10.528, 4.033, 14.153], [7.88, 7.671, 6.951], [13.44, 6.368, 0.545], [5.247, 14.358, 4.454], [1.135, 2.468, 8.45], [3.628, 11.06, 2.546], [13.431, 12.471, 3.282], [10.1, 9.974, 4.53], [13.867, 8.49, 11.002], [13.976, 6.688, 7.776], [5.573, 6.172, 10.846], [9.903, 1.675, 7.481], [7.965, 4.881, 13.442], [14.03, 4.755, 11.599], [6.443, 7.489, 4.561], [2.856, 0.863, 12.934], [8.834, 1.434, 11.268], [7.304, 3.559, 4.92], [7.584, 11.679, 13.832], [9.148, 12.723, 2.772], [5.863, 9.868, 11.138], [10.887, 9.368, 1.263], [7.735, 4.115, 2.207], [6.446, 8.342, 0.749], [13.766, 2.528, 1.013], [6.589, 11.609, 5.193], [8.515, 0.65, 3.996], [3.877, 14.463, 7.212], [2.395, 2.991, 0.33], [4.612, 2.634, 4.269]]}}, "structure_relaxed_by_dft": {"cubic_cell_side_angstrom": 14.749, "positions_angstrom": {"Ag": [[12.726, 0.272, 4.472], [10.043, 5.997, 6.655], [1.458, 13.146, 2.422], [13.768, 6.56, 3.395], [8.268, 7.78, 13.276], [1.248, 5.368, 1.508], [12.952, 14.647, 1.514], [11.452, 12.223, 1.114], [11.858, 4.411, 2.167], [2.019, 5.228, 13.47], [8.878, 10.873, 7.239], [1.107, 1.388, 11.034], [5.559, 10.072, 4.394], [0.527, 13.59, 5.282]], "In": [[1.925, 6.469, 8.986], [6.752, 12.961, 11.497], [10.042, 1.367, 14.246], [3.73, 3.047, 7.117], [5.543, 5.791, 1.351], [11.697, 5.96, 12.582], [13.06, 4.227, 8.949], [8.594, 3.833, 10.452], [0.81, 11.192, 8.527], [12.694, 13.592, 8.825], [5.557, 12.577, 7.708], [2.631, 8.55, 1.88], [5.948, 6.172, 8.449], [7.899, 14.47, 0.336], [5.028, 12.007, 0.423], [13.519, 11.314, 11.955], [0.048, 8.47, 14.0], [8.621, 8.387, 2.762]], "Te": [[0.335, 13.224, 10.49], [13.02, 10.942, 7.372], [3.937, 13.296, 11.062], [2.375, 11.752, 6.252], [10.954, 12.027, 10.974], [4.996, 0.954, 9.898], [2.115, 0.843, 3.885], [12.0, 1.591, 10.026], [5.033, 3.73, 14.256], [10.935, 14.094, 6.546], [8.351, 8.459, 10.502], [11.648, 3.695, 6.402], [8.003, 13.096, 8.975], [14.072, 11.138, 14.699], [11.947, 14.075, 13.641], [13.429, 2.039, 12.502], [1.644, 9.084, 5.539], [14.592, 2.479, 3.739], [10.577, 5.755, 9.854], [9.961, 5.914, 3.547], [5.169, 0.036, 1.319], [10.913, 8.67, 13.346], [6.698, 3.428, 8.334], [14.613, 5.082, 5.503], [2.807, 7.917, 13.859], [2.107, 9.18, 10.108], [0.161, 9.143, 3.244], [10.782, 1.68, 2.733], [11.711, 7.875, 5.227], [6.699, 1.005, 12.445], [14.207, 0.719, 7.078], [1.307, 13.635, 14.359], [3.083, 4.68, 10.877], [3.358, 6.07, 3.094], [3.657, 6.043, 6.808], [4.754, 9.886, 8.477], [10.836, 9.882, 9.11], [2.85, 11.468, 13.412], [10.128, 4.303, 14.327], [7.873, 7.772, 7.135], [13.592, 6.317, 0.64], [5.275, 14.481, 4.135], [0.992, 2.594, 8.565], [3.656, 11.079, 2.69], [13.562, 12.6, 3.309], [10.123, 10.121, 4.739], [14.145, 8.579, 11.166], [14.114, 6.731, 7.845], [5.21, 6.461, 11.177], [9.875, 1.761, 7.451], [7.688, 5.022, 12.875], [14.195, 4.733, 11.798], [6.484, 7.589, 4.684], [2.954, 0.908, 13.04], [9.321, 1.246, 11.298], [7.171, 3.673, 4.896], [7.592, 11.748, 13.949], [9.059, 12.881, 2.487], [6.042, 9.933, 10.943], [10.975, 9.431, 1.301], [7.828, 4.245, 2.263], [6.616, 8.309, 0.646], [13.756, 2.568, 1.083], [6.988, 12.196, 5.304], [8.705, 0.401, 4.106], [3.681, 14.733, 7.483], [2.423, 2.964, 0.331], [4.581, 2.754, 4.208]]}}, "run_times": ["melt and quench on the learned potential PET-MAD-S 1.6 (with VASP's single points, to correct its pressure), 6 runs (100 atoms): 2,745 to 2,847 s each on 4 vCPUs (Intel Xeon).", "r²SCAN+rVV10 relaxation in VASP, 6 runs (100 atoms): 591 to 1,296 s each on 16 vCPUs (AMD EPYC, Intel Xeon).", "a step, with no result, 4 runs: 149 to 7,457 s each on 16 vCPUs (AMD EPYC, Intel Xeon).", "r²SCAN+rVV10 elastic constants in VASP, 6 runs (100 atoms): 646 to 1,343 s each on 16 vCPUs (AMD EPYC).", "HSE06 levels in VASP, 4 runs (100 atoms): 225 to 340 s each on 16 vCPUs (AMD EPYC).", "r²SCAN optical spectrum in VASP, 4 runs (100 atoms): 577 to 772 s each on 16 vCPUs (AMD EPYC, Intel Xeon)."]}